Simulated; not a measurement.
{"formula": "Ca2PdCu4Ge3", "space_group": "P-4m2", "property": "electric field gradients and quadrupole couplings", "method": {"name": "r²SCAN", "program": "dft", "known_error": "In our tests on 74 crystals, 83 quadrupole couplings of various elements lay typically 10% from the measured ones, and within 25% four times in five, though small ones can be far off."}, "caution": "Some of these results are doubtful; see the notes after them.", "structure": {"cell": {"a": 4.094, "c": 10.236}, "sites": [["Ca", "2g", 0, 0.5, 0.2532], ["Pd", "1a", 0, 0, 0], ["Cu", "1c", 0.5, 0.5, 0.5], ["Cu", "1d", 0, 0, 0.5], ["Cu", "2g", 0, 0.5, 0.8603], ["Ge", "1b", 0.5, 0.5, 0], ["Ge", "2g", 0, 0.5, 0.6293]], "relaxed_in": "r²SCAN", "starting_structure": "a calculated one from the Alexandria database"}, "values": {"sites": null}, "ground_state": {"method": "r²SCAN", "program": "dft", "energy_above_hull_meV_per_atom": 73, "magnetic_order": "none"}, "notes_on_the_results": {"notes": ["The gradients are for atoms at rest. Vzz is the tensor's principal value of largest size, in 10²¹ V/m², and η its asymmetry. C_Q is the size of eQVzz/h, for ⁶³Cu, which has spin 3/2 and Q = −220 mb (Stone, IAEA, INDC(NDS)-0833, 2021). A site's number counts its element's sites in the structure's order. None is given as a value, since a gradient at Cu didn't settle.", "The gradient at Cu1 didn't settle, since its Vzz of about +0.14 changes by 0.05 on a coarser mesh of k-points.", "At Cu2, Vzz = +0.58 along c and η = 0, so ⁶³Cu has C_Q = 3.11 MHz and its NQR line at 1.55 MHz. A coarser mesh of k-points changes it by 8%.", "At Cu3, Vzz = −1.63 along c (towards a neighbouring Ge) and η = 0.93, so ⁶³Cu has C_Q = 8.68 MHz and its NQR line at 4.93 MHz.", "By Löwdin's projections, Cu2's d orbitals hold 9.69 electrons, and dxy + dx²−y² − (dxz + dyz)/2 − dz² is +0.01, with z along the axis of Vzz; Cu3's d orbitals hold 9.72 electrons, and dxy + dx²−y² − (dxz + dyz)/2 − dz² is +0.03, with z along the axis of Vzz. These counts move charge from anions to cations, so they compare only between sites with like neighbours, and to about 0.03 electron. A positive imbalance makes Vzz more positive, but uneven p orbitals, which aren't counted, often outweigh it.", "Vzz at other sites: Ca +0.60, Pd +4.16, Ge1 −2.55, Ge2 −0.35 (with η = 0.82, so of unsure sign).", "At another element's site that isn't called unsure, a coarser mesh of k-points may change the gradient by up to a quarter, or by 0.04 × 10²¹ V/m² where it is small."]}, "run_times": {"this_property": ["r²SCAN single point with electric field gradients, 2 runs (10 atoms): 24 s (1,152 k-points) and 38 s (2,312 k-points) on 16 vCPUs.", "r²SCAN single point (10 atoms, 486 k-points): 81 s on 4 vCPUs (Intel Xeon).", "Together these used 22 vCPU-minutes."]}}